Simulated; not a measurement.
{"formula": "Zr11Os4", "space_group": "Fm-3m", "property": "relaxed structure and formation energy", "method": {"name": "r²SCAN", "program": "dft", "known_error": "On alloys and other crystals with few anions or none in our tests, it missed measured formation enthalpies by 0.05 eV per atom and volumes by 1.5% on average. Its competing phases and elements may have used any of our builds. Put on one zero, their energies agreed within 0.13 meV per atom in nine of ten, but about one magnetic run in fifty ended in another state."}, "notes": ["A learned potential took the relaxation's first steps, and DFT finished it. No distortion of lower symmetry was looked for, except any that an order of spins or orbitals brings, so the crystal may be unstable against one.", "The values with spin–orbit coupling rest on a further run, with no atom moved and the spins started along c. All the others leave it out.", "The hull is built from a list of measured and predicted phases of these elements, in the same method. Most of those were relaxed by a learned potential and then loosely by DFT, which in a few left the potential's cell as it was.", "In our tests the cohesive energies of 22 transition metals missed by 0.4 eV per atom on average, and a compound carries its elements' errors in proportion.", "The states at the Fermi level are averaged over about 0.1 eV.", "A label such as Zr1 counts that element's sites, in the structure's order.", "The formation energy is relative to ω-Zr (lower in r²SCAN than its usual form) and hcp Os.", "Our list of phases has no other structure of this formula, so none was compared."], "caution": "Some of these results are doubtful; see the notes after them.", "structure": {"cell": {"a": 13.474}, "sites": [["Zr", "24e", 0.2, 0, 0], ["Zr", "32f", 0.163, 0.163, 0.163], ["Zr", "32f", 0.3833, 0.3833, 0.3833], ["Os", "4a", 0, 0, 0], ["Os", "4b", 0.5, 0.5, 0.5], ["Os", "24d", 0, 0.25, 0.25]], "relaxed_in": "r²SCAN", "before_relaxation": {"source": "a calculated one from the Materials Project", "space_group": "Fm-3m", "cell": {"a": 13.479}, "sites": [["Zr", "24e", 0.1999, 0, 0], ["Zr", "32f", 0.1631, 0.1631, 0.1631], ["Zr", "32f", 0.3833, 0.3833, 0.3833], ["Os", "4a", 0, 0, 0], ["Os", "4b", 0.5, 0.5, 0.5], ["Os", "24d", 0, 0.25, 0.25]]}}, "values": {"formation_energy_eV_per_atom": -0.327, "energy_above_hull_meV_per_atom": 6, "cohesive_energy_eV_per_atom": 6.67, "band_gap_eV": 0.0, "states_at_fermi_level_per_eV_per_atom": 0.8, "unenhanced_sommerfeld_coefficient_mJ_per_K2_per_mol_of_atoms": 1.89, "density_g_per_cm3": 9.58, "volume_Å3_per_atom": 20.38, "magnetic_order": "ferrimagnetic", "kind_of_order_is_decided_in_this_method": false, "net_moment_μB_per_formula_unit": 0.1, "formation_energy_with_spin_orbit_eV_per_atom": -0.326, "band_gap_with_spin_orbit_eV": 0.0, "states_at_fermi_level_with_spin_orbit_per_eV_per_atom": 0.83, "dimensions_of_bonding": 3, "is_polar": false, "nearest_neighbours_Å": {"Zr–Os": 2.69}, "neighbours": {"Zr1": "5 Os (1 at 2.69 and 4 at 3.44 Å) and 8 Zr (4 at 3.15 and 4 at 3.32 Å)", "Zr2": "3 Os at 2.75 Å and 9 Zr (3 at 3.10, 3 at 3.15 and 3 at 3.32 Å)", "Zr3": "4 Os (1 at 2.72 and 3 at 2.99 Å) and 9 Zr (3 at 3.10, 3 at 3.15 and 3 at 3.32 Å)", "Os1": "6 Zr at 2.69 Å [octahedron]", "Os2": "8 Zr at 2.72 Å [cube]", "Os3": "12 Zr (4 at 2.75, 4 at 2.99 and 4 at 3.44 Å) [distorted icosahedron]"}, "lowest_mixture_of_other_formulas": [{"formula": "ZrOs", "space_group": "Pm-3m", "share_of_atoms": 0.533, "formation_energy_eV_per_atom": -0.625, "structure_is_from": "the Materials Project"}, {"formula": "Zr", "share_of_atoms": 0.467}], "energy_above_that_mixture_meV_per_atom": 6}, "notes_on_the_results": {"notes": ["The relaxed crystal is itself among the listed phases, one from the Materials Project, and the Materials Project or the COD lists a sample in its space group.", "The magnetic order is undecided, since the lowest states are too close to rank with confidence. DFT often gives a metal weak moments that the real one lacks, so this one's may not be real."]}, "run_times": {"relaxation_and_ground_state": ["The learned potential PET-MAD, first guess at the structure, which DFT may not use (30 atoms): 20 s on 4 vCPUs (Intel Xeon).", "r²SCAN single point, 11 runs (30 atoms): from 12 s (4×4×4 k-mesh, light settings) to 7.4 min (4×4×4 k-mesh, spin-polarised, light settings) on 4 vCPUs, summing to 29 min.", "r²SCAN single point, 2 runs (spin-polarised, light settings): 23 s (30 atoms, 4×4×4 k-mesh) and 3.8 min (60 atoms, 32 k-points) on 16 vCPUs (Intel Xeon).", "r²SCAN single point, 3 runs (60 atoms, spin-polarised): from 5 s (32 k-points, light settings) to 9 s (108 k-points) on one H100 GPU, summing to 22 s.", "r²SCAN relaxation, 2 runs (30 atoms, 4×4×4 k-mesh, 4 steps): 65 s and 2.8 min (spin-polarised) on 4 vCPUs (Intel Xeon).", "r²SCAN single point with band energies (30 atoms, 6×6×6 k-mesh, bands at 32 k-points, spin-polarised): 4.8 min on 4 vCPUs (Intel Xeon 6975P-C).", "r²SCAN single point with density of states, 2 runs (30 atoms, 3×3×3 k-mesh, 6×6×6 k-mesh for the density of states, spin-polarised): 60 s each on 4 vCPUs (Intel Xeon 6975P-C).", "r²SCAN+SOC single point with density of states (30 atoms, 3×3×3 k-mesh, 6×6×6 k-mesh for the density of states): 6.3 min on 4 vCPUs (AMD EPYC 9R45).", "Together these used 4.2 vCPU-hours and 22 s of an H100."]}}